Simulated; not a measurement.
{"formula": "CaAl2(CO3)2(OH)4·4H2O", "space_group": "P-1", "property": "relaxed structure and formation energy", "method": {"name": "r²SCAN+rVV10", "program": "dft", "known_error": "On molecular and organic crystals with hydrogen in our tests, none with a Hubbard U, it put 14 formation energies 0.1 eV per atom below their measured enthalpies, and made volumes 5% too small, on average. Its competing phases and elements may have used any of our builds. Put on one zero, their energies agreed within 0.13 meV per atom in nine of ten, but about one magnetic run in fifty ended in another state."}, "notes": ["The hull is built from a list of measured and predicted phases of these elements, in the same method. Most of those were relaxed by a learned potential and then loosely by DFT, which in a few left the potential's cell as it was.", "The formation energy leaves out zero-point energy, which matters with so much hydrogen.", "A label such as Al1 counts that element's sites, in the structure's order.", "Our list of phases has no other structure of this formula, so none was compared.", "The gap in r²SCAN+rVV10 is typically 20 to 30% too narrow, by our tests."], "structure": {"cell": {"a": 5.628, "b": 6.351, "c": 14.445, "alpha": 82.28, "beta": 84.13, "gamma": 85.4}, "sites": [["Ca", "2i", 0.1888, 0.391, 0.3956], ["Al", "2i", 0.0553, 0.3051, 0.7986], ["Al", "2i", 0.4472, 0.697, 0.2015], ["H", "2i", 0.0975, 0.9951, 0.3114], ["H", "2i", 0.0931, 0.827, 0.4492], ["H", "2i", 0.1287, 0.909, 0.6315], ["H", "2i", 0.1491, 0.2522, 0.0396], ["H", "2i", 0.1833, 0.0138, 0.1688], ["H", "2i", 0.2188, 0.391, 0.1804], ["H", "2i", 0.2637, 0.5771, 0.8634], ["H", "2i", 0.3027, -0.0046, 0.8612], ["H", "2i", 0.3161, 0.712, 0.4929], ["H", "2i", 0.3653, 0.6942, 0.7196], ["H", "2i", 0.4107, 0.2319, 0.0711], ["H", "2i", 0.4351, 0.9245, 0.7084], ["C", "2i", 0.2415, 0.7393, 0.0272], ["C", "2i", 0.3456, 0.3263, 0.62], ["O", "2i", 0.0274, 0.7258, 0.0693], ["O", "2i", 0.0448, 0.0637, 0.3692], ["O", "2i", 0.1337, 0.3494, 0.6629], ["O", "2i", 0.1428, 0.6992, 0.4912], ["O", "2i", 0.1732, 0.8873, 0.2171], ["O", "2i", 0.2068, 0.4961, 0.2255], ["O", "2i", 0.2403, 0.2299, 0.0947], ["O", "2i", 0.2834, 0.5013, 0.8078], ["O", "2i", 0.2719, 0.7647, 0.9382], ["O", "2i", 0.319, 0.1044, 0.8065], ["O", "2i", 0.3764, 0.2932, 0.5353], ["O", "2i", 0.4316, 0.8067, 0.6714], ["O", "2i", 0.4266, 0.7269, 0.0736], ["O", "2i", 0.469, 0.6594, 0.3347]], "relaxed_in": "r²SCAN+rVV10", "before_relaxation": {"source": "a calculated one from the Materials Project", "space_group": "P-1", "cell": {"a": 5.718, "b": 6.57, "c": 14.566, "alpha": 82.19, "beta": 83.75, "gamma": 86.39}, "sites": [["Ca", "2i", 0.1852, 0.3931, 0.3958], ["Al", "2i", 0.0487, 0.304, 0.7987], ["Al", "2i", 0.4541, 0.6967, 0.2019], ["H", "2i", 0.0991, 0.9918, 0.3146], ["H", "2i", 0.108, 0.8227, 0.4501], ["H", "2i", 0.1198, 0.9184, 0.6232], ["H", "2i", 0.1506, 0.2475, 0.0487], ["H", "2i", 0.1952, 0.0094, 0.1726], ["H", "2i", 0.2195, 0.3965, 0.1812], ["H", "2i", 0.2617, 0.5724, 0.8628], ["H", "2i", 0.2937, 0.0003, 0.8603], ["H", "2i", 0.3254, 0.703, 0.4932], ["H", "2i", 0.3639, 0.6979, 0.7169], ["H", "2i", 0.4141, 0.2299, 0.0782], ["H", "2i", 0.4469, 0.9218, 0.6993], ["C", "2i", 0.2514, 0.7409, 0.0269], ["C", "2i", 0.342, 0.3299, 0.6197], ["O", "2i", 0.0375, 0.7286, 0.0685], ["O", "2i", 0.0528, 0.0579, 0.3733], ["O", "2i", 0.1308, 0.3488, 0.6621], ["O", "2i", 0.1508, 0.6966, 0.4922], ["O", "2i", 0.1829, 0.8827, 0.2198], ["O", "2i", 0.2083, 0.5016, 0.2256], ["O", "2i", 0.2427, 0.2269, 0.1029], ["O", "2i", 0.28, 0.4984, 0.8072], ["O", "2i", 0.2857, 0.7651, 0.9375], ["O", "2i", 0.3083, 0.1104, 0.8066], ["O", "2i", 0.3755, 0.2993, 0.5343], ["O", "2i", 0.4319, 0.8031, 0.6663], ["O", "2i", 0.4338, 0.7283, 0.0738], ["O", "2i", 0.4745, 0.6548, 0.3353]]}}, "values": {"formation_energy_eV_per_atom": -1.728, "energy_above_hull_meV_per_atom": 0, "cohesive_energy_eV_per_atom": 4.73, "band_gap_eV": 5.89, "gap_is_direct": true, "least_direct_gap_eV": 5.89, "density_g_per_cm3": 2.32, "volume_Å3_per_atom": 8.19, "magnetic_order": "none", "dimensions_of_bonding": 1, "is_polar": false, "nearest_neighbours_Å": {"H–O": 0.98, "C–O": 1.26, "Al–O": 1.85, "Ca–O": 2.36}, "neighbours": {"Ca": "8 O at 2.36 to 2.56 Å [CaO₈ triangular dodecahedron]", "Al1 and Al2": "6 O at 1.85 to 1.95 Å [AlO₆ octahedron, angles 81 to 98°]", "H1, H5, H6, H7, H8, H9 and H10": "1 O at 0.98 to 1.00 Å, facing 1 O at 1.61 to 1.74 Å (O–H···O 163 to 178°)", "H2, H3, H4, H11 and H12": "1 O at 0.98 to 0.99 Å, facing 1 O at 1.78 to 1.97 Å (O–H···O 156 to 176°)", "C1 and C2": "3 O at 1.26 to 1.30 Å", "O1 and O13": "1 C at 1.29 to 1.30 Å and 1 Al at 1.85 to 1.91 Å (C–O–Al 126 to 130°)", "O2 and O12": "2 H at 0.98 to 1.00 Å (102 to 105° apart) and 1 Ca at 2.38 to 2.56 Å", "O3 and O14": "1 C at 1.29 to 1.30 Å, 1 Al at 1.92 to 1.95 Å (C–O–Al 126 to 129°) and 1 Ca at 2.43 to 2.49 Å", "O4": "2 H at 0.99 Å (103° apart) and 2 Ca at 2.40 and 2.52 Å (Ca–O–Ca 103°)", "O5, O8 and O10": "1 H at 0.98 to 0.99 Å and 2 Al at 1.88 to 1.90 Å (Al–O–Al 95 to 97°)", "O6": "1 H at 0.99 Å, 2 Al at 1.89 and 1.91 Å (Al–O–Al 96°) and 1 Ca at 2.45 Å", "O7": "2 H at 0.98 and 0.99 Å (107° apart)", "O9": "1 C at 1.27 Å", "O11": "1 C at 1.26 Å and 1 Ca at 2.36 Å"}, "shortest_distances_of_other_pairs_Å": {"Al–Al": 2.8, "Ca–Al": 3.45, "Ca–Ca": 3.86}, "lowest_mixture_of_other_formulas": [{"formula": "Al(OH)3", "space_group": "P2_12_12_1", "share_of_atoms": 0.452, "formation_energy_eV_per_atom": -1.926, "structure_is_from": "the Materials Project"}, {"formula": "CaCO3·6H2O", "space_group": "C2/c", "share_of_atoms": 0.371, "formation_energy_eV_per_atom": -1.38, "structure_is_from": "the Materials Project"}, {"formula": "CO2", "space_group": "Pa-3", "share_of_atoms": 0.097, "formation_energy_eV_per_atom": -1.384, "structure_is_from": "the Materials Project"}, {"formula": "CaCO3", "space_group": "Pnma", "share_of_atoms": 0.081, "formation_energy_eV_per_atom": -2.484, "structure_is_from": "the Materials Project"}], "energy_above_that_mixture_meV_per_atom": -12}, "measured": ["Measured at an unlisted temperature: a = 5.710 Å, b = 6.540 Å, c = 14.640 Å, α = 81.80°, β = 83.90° and γ = 86.50° (American Mineralogist 100, 110, 2015; COD 9017852). The relaxed volume is 5.5% smaller. In the measured cell, the relaxed fractional coordinates put every atom but H within 0.08 Å of its measured place, and every H within 0.48 Å. A measured place of H is often rough, above all where it was found with X-rays, which hardly see H and put it too near the atom that it is bonded to.", "Measured: volume 8.67 Å³/atom (diffraction)."], "notes_on_the_results": {"notes": ["DFT reaches this structure both by itself and after a learned potential has taken the relaxation's first steps. No distortion of lower symmetry was looked for, except any that an order of spins or orbitals brings, so the crystal may be unstable against one.", "Through its 8 O, Ca shares edges with 1 Ca and 2 Al, and corners with 3 C. Through its 6 O, each Al shares edges with 1 Ca and 2 Al, and corners with 2 C. Through its 3 O, C1 shares corners with 2 Al. Through its 3 O, C2 shares corners with 3 Ca and 2 Al.", "The strongest bonds, judged by their lengths, form chains and separate H₂O groups, and the shortest contact between those is H–O at 1.61 Å. That joins two of one kind of part, and not parts of different kinds. Between atoms other than H it is O–O at 2.61 Å.", "The formation energy is relative to fcc Ca, fcc Al, H₂ molecules, graphite and O₂ molecules.", "The Al(OH)₃ in the mixture lies 12 meV per atom below a measured form, which is in space group P2_1/c (COD 1200016).", "The relaxed crystal is itself among the listed phases, one from the Materials Project, and the Materials Project or the COD lists a sample in its space group.", "No moments survive from a start with parallel spins.", "The band gap is direct, at Γ."]}, "run_times": {"relaxation_and_ground_state": ["The learned potential PET-MAD, first guess at the structure, which DFT may not use (62 atoms): 34 s on 4 vCPUs (AMD EPYC).", "r²SCAN+rVV10 single point, 2 runs (62 atoms, 24 k-points, spin-polarised): 19 to 22 s each on 16 vCPUs (AMD EPYC).", "r²SCAN+rVV10 relaxation, 3 runs (62 atoms): from 22 s (12 k-points, 7 steps) to 32 s (24 k-points, 8 steps) on 16 vCPUs (AMD EPYC), summing to 83 s.", "r²SCAN+rVV10 single point with band energies, 2 runs (62 atoms, 24 k-points): 13 s (bands at 7 k-points) and 38 s (bands at 68 k-points) on 16 vCPUs (AMD EPYC).", "Together these used 49 vCPU-minutes."]}}